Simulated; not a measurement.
{"material": "amorphous B₄₉Si₃₀Al₂₁ oxide", "family": "silicate glasses and oxynitrides", "design": {"base": "B", "second": "Si", "second_percent": 30, "third": "Al", "third_percent": 21, "fourth": null, "fourth_percent": 0, "nitrogen": 0}, "nominal_atomic_percent": {"Al": 7.92, "B": 18.49, "O": 62.26, "Si": 11.32}, "method": "One cell of this glass, which learned potentials quenched from the melt and DFT then relaxed. One cell's values scatter about the glass's. Springs kept the hot anions from pairing. So fast a quench leaves more disorder than a real glass has, and the composition may really crystallise or unmix. VASP then calculated the cells in r²SCAN+rVV10 at one k-point, without spin. A cell counts as relaxed if no force is over 0.15 eV/Å. A learned potential proposes how the ions follow a strain or a field, and directions in which it slides are pinned. That can leave one cell's modulus a fifth too high. The moduli are Voigt's averages, an upper bound. Neighbours are counted within 1.32 times the cation's usual distance to its three nearest anions, and their means are over the cations. The mean bond length averages each kind of bond's median. The formation energy is from the elements' crystals and molecules, whose runs had their own cutoff and k-meshes, with no correction. The electrons' responses are plain r²SCAN's. The spectrum is of independent electrons on a finer mesh, with the empty bands raised by HSE06's shift. Tauc's line is fitted where α is 30,000 to 200,000 per cm, and no gap is given where it ends well below the cells' lowest transitions. The index is at 633 nm, from ε∞ in a finite field, with that spectrum's dispersion.", "check_against_measurements": {"summary": "Against measurements on dense films and bulk glasses of oxides and oxynitrides, this method's mean error, and its root-mean-square error in a change, were: density 1% low and 5% (45 cases); Young's modulus 18% low and 21% (29 cases); index 1% high and 3% (34 cases); dielectric constant κ 3% low and 37% (76 cases); Tauc gap 13% low and 23% (31 cases, and 1 with no value). Over amorphous materials of all sorts, they were 1% high and 2% for 50 bond lengths, and 1% high and 13% for 53 coordination numbers. No formation energy or thermal conductivity was compared.", "properties": {"density": {"bar": "met", "least_change_taken_as_resolved": "12%"}, "Young's modulus": {"bar": "missed, with an error in a change of 21% (23% among films), against a bar of 11% and 64% for predicting no change", "least_change_taken_as_resolved": "26%"}, "refractive index": {"bar": "missed, with an error in a change of 4.1% among films, against a bar of 3.5% and 19% for predicting no change", "least_change_taken_as_resolved": "7%"}, "dielectric constant κ": {"bar": "missed, with an error in a change of 37% (45% among films), against a bar of 15% and 90% for predicting no change", "least_change_taken_as_resolved": "57%"}, "Tauc gap": {"bar": "missed, with an error in a change of 23%, against a bar of 9% and 39% for predicting no change", "least_change_taken_as_resolved": "26%"}, "mean bond length": {"bar": "missed, with an error in a change of 2.7% among films, against a bar of 2% and 22% for predicting no change", "least_change_taken_as_resolved": "4%"}, "mean coordination number": {"bar": "missed, with an error in a change of 13% (15% among films), against a bar of 10% and 69% for predicting no change", "least_change_taken_as_resolved": "17%"}}}, "atoms_in_the_cell": {"Al": 8, "B": 18, "O": 61, "Si": 11}, "density_g_per_cm3": 2.111, "youngs_modulus_gpa": 61.553, "mean_coordination": 3.595, "mean_bond_length_angstrom": 1.557, "formation_energy_ev_per_atom": -2.793, "static_dielectric_constant": 4.128, "refractive_index": 1.482, "tauc_gap_ev": 7.26, "bulk_modulus_gpa": 36.814, "shear_modulus_gpa": 25.199, "electronic_dielectric_constant": 2.171, "hse06_gap_between_levels_at_gamma_ev": 6.569, "failures": [], "structure_from_the_learned_potential": {"cubic_cell_side_angstrom": 11.025, "positions_angstrom": {"Al": [[8.315, 4.156, 2.717], [6.618, 8.256, 5.943], [0.3, 8.448, 0.288], [6.834, 6.91, 2.265], [0.332, 4.593, 9.657], [4.051, 5.272, 10.196], [3.925, 2.809, 7.732], [9.698, 6.213, 0.892]], "B": [[7.951, 2.598, 0.292], [8.971, 4.194, 9.772], [1.1, 1.837, 10.42], [3.774, 0.252, 1.384], [5.709, 7.247, 8.672], [1.752, 0.816, 8.254], [1.203, 0.025, 0.836], [3.865, 5.677, 7.868], [3.007, 5.686, 5.443], [5.018, 2.558, 5.276], [0.708, 4.266, 5.442], [4.11, 1.182, 3.6], [5.303, 10.12, 10.963], [8.604, 8.857, 1.575], [3.002, 9.387, 10.925], [6.432, 1.656, 7.335], [0.048, 4.774, 3.058], [6.749, 5.764, 4.581]], "O": [[3.715, 4.437, 8.525], [4.384, 6.558, 8.844], [9.327, 9.978, 7.511], [9.984, 4.018, 8.611], [0.394, 10.063, 1.045], [5.021, 10.93, 1.027], [6.276, 6.981, 4.766], [9.66, 8.014, 1.233], [4.285, 9.355, 10.446], [7.484, 0.867, 7.527], [6.439, 7.182, 9.818], [10.919, 4.314, 4.333], [7.428, 1.355, 0.505], [3.871, 0.207, 4.496], [8.601, 2.878, 10.152], [10.651, 8.135, 9.75], [1.434, 10.879, 7.352], [10.014, 1.488, 7.71], [8.205, 3.026, 4.014], [0.938, 5.957, 8.817], [9.864, 5.095, 2.411], [8.849, 0.122, 9.706], [7.767, 6.208, 0.816], [10.109, 7.377, 7.353], [1.02, 1.367, 0.709], [2.065, 8.517, 10.793], [4.006, 8.742, 3.574], [1.13, 3.139, 10.112], [2.759, 9.265, 5.77], [5.456, 2.033, 8.13], [0.053, 9.201, 5.796], [6.696, 4.721, 5.468], [0.473, 6.635, 0.777], [3.677, 6.014, 6.612], [3.522, 1.135, 2.355], [6.538, 10.117, 10.448], [5.482, 9.536, 5.623], [9.923, 4.924, 10.695], [8.592, 3.352, 6.609], [1.176, 0.792, 9.511], [1.499, 8.275, 7.805], [4.872, 2.266, 3.956], [6.352, 2.216, 5.88], [4.116, 3.132, 6.03], [3.552, 6.14, 4.3], [8.336, 8.465, 5.7], [5.599, 4.913, 10.802], [0.285, 3.474, 6.479], [5.127, 6.795, 2.179], [7.589, 8.434, 2.347], [7.818, 3.531, 1.247], [1.851, 4.977, 5.539], [7.328, 5.522, 3.322], [2.712, 5.299, 0.217], [2.562, 7.132, 2.169], [8.612, 10.125, 1.079], [2.7, 10.652, 0.686], [1.251, 4.861, 2.452], [6.078, 7.685, 7.512], [2.637, 1.775, 7.977], [7.894, 5.039, 9.43]], "Si": [[7.866, 10.948, 10.958], [6.927, 5.766, 10.476], [3.885, 7.203, 3.097], [1.427, 9.422, 6.666], [8.925, 0.349, 8.128], [7.563, 3.347, 5.413], [9.996, 3.043, 7.317], [1.819, 5.962, 1.369], [4.069, 9.661, 4.915], [9.667, 8.724, 6.531], [0.283, 7.409, 8.484]]}}, "structure_relaxed_by_dft": {"cubic_cell_side_angstrom": 11.007, "positions_angstrom": {"Al": [[8.289, 4.145, 2.709], [6.6, 8.236, 5.936], [0.285, 8.428, 0.282], [6.822, 6.895, 2.265], [0.335, 4.588, 9.641], [4.046, 5.262, 10.181], [3.925, 2.807, 7.742], [9.681, 6.195, 0.899]], "B": [[7.924, 2.602, 0.279], [8.953, 4.203, 9.738], [1.091, 1.832, 10.413], [3.776, 0.234, 1.389], [5.696, 7.263, 8.674], [1.74, 0.813, 8.242], [1.205, 0.011, 0.845], [3.854, 5.686, 7.859], [3.024, 5.674, 5.431], [5.004, 2.575, 5.276], [0.719, 4.266, 5.441], [4.111, 1.203, 3.59], [5.3, 10.082, 10.939], [8.593, 8.834, 1.584], [2.989, 9.354, 10.898], [6.426, 1.65, 7.328], [0.037, 4.775, 3.062], [6.72, 5.743, 4.58]], "O": [[3.702, 4.44, 8.516], [4.371, 6.564, 8.843], [9.306, 9.943, 7.49], [9.977, 4.018, 8.587], [0.384, 10.035, 1.039], [5.022, 10.873, 1.039], [6.243, 6.959, 4.771], [9.646, 7.991, 1.231], [4.278, 9.318, 10.423], [7.475, 0.851, 7.507], [6.422, 7.195, 9.825], [10.893, 4.348, 4.348], [7.412, 1.351, 0.497], [3.897, 0.226, 4.492], [8.564, 2.887, 10.113], [10.612, 8.104, 9.727], [1.402, 10.874, 7.327], [10.004, 1.479, 7.691], [8.193, 3.012, 4.0], [0.957, 5.947, 8.802], [9.833, 5.083, 2.407], [8.85, 0.124, 9.689], [7.755, 6.201, 0.82], [10.104, 7.346, 7.322], [1.032, 1.357, 0.72], [2.047, 8.489, 10.753], [4.002, 8.733, 3.569], [1.12, 3.137, 10.113], [2.757, 9.268, 5.757], [5.464, 2.047, 8.132], [0.047, 9.187, 5.768], [6.679, 4.694, 5.46], [0.474, 6.622, 0.776], [3.689, 6.02, 6.6], [3.525, 1.133, 2.345], [6.53, 10.099, 10.405], [5.484, 9.526, 5.618], [9.906, 4.924, 10.669], [8.583, 3.343, 6.596], [1.146, 0.789, 9.496], [1.492, 8.273, 7.784], [4.856, 2.3, 3.951], [6.34, 2.203, 5.872], [4.113, 3.146, 6.042], [3.565, 6.115, 4.278], [8.317, 8.425, 5.679], [5.597, 4.902, 10.772], [0.302, 3.455, 6.467], [5.118, 6.794, 2.153], [7.591, 8.41, 2.377], [7.79, 3.538, 1.233], [1.867, 4.969, 5.541], [7.301, 5.507, 3.316], [2.717, 5.284, 0.229], [2.549, 7.133, 2.172], [8.588, 10.098, 1.072], [2.696, 10.613, 0.696], [1.24, 4.85, 2.45], [6.073, 7.692, 7.512], [2.655, 1.756, 7.995], [7.886, 5.066, 9.394]], "Si": [[7.856, 10.926, 10.93], [6.918, 5.77, 10.459], [3.883, 7.195, 3.089], [1.42, 9.419, 6.642], [8.917, 0.337, 8.107], [7.553, 3.322, 5.403], [9.991, 3.033, 7.3], [1.817, 5.952, 1.373], [4.071, 9.661, 4.907], [9.649, 8.695, 6.507], [0.288, 7.394, 8.465]]}}, "run_times": ["melt and quench on the learned potential PET-MAD-S 1.6 (with VASP's single points, to correct its pressure), 6 runs (98 to 101 atoms): 4,724 to 5,955 s each on 4 vCPUs (AMD EPYC).", "r²SCAN+rVV10 relaxation in VASP, 6 runs (98 to 101 atoms): 207 to 1,908 s each on 16 vCPUs (AMD EPYC, Intel Xeon).", "r²SCAN response to a field in VASP, 4 runs (98 to 101 atoms): 761 to 1,829 s each on 16 vCPUs (AMD EPYC, Intel Xeon).", "r²SCAN response to a field in VASP (again, by damped steps, as the Born charges had missed their sum rule), 4 runs (98 to 101 atoms): 1,901 to 2,195 s each on 16 vCPUs (AMD EPYC, Intel Xeon).", "r²SCAN+rVV10 force constants in VASP, 4 runs (98 to 101 atoms): 473 to 536 s each on 16 vCPUs (AMD EPYC).", "r²SCAN+rVV10 elastic constants in VASP, 6 runs (98 to 101 atoms): 827 to 1,197 s each on 16 vCPUs (AMD EPYC).", "HSE06 levels in VASP, 4 runs (98 to 101 atoms): 113 to 206 s each on 16 vCPUs (AMD EPYC, Intel Xeon).", "r²SCAN optical spectrum in VASP, 4 runs (98 to 101 atoms): 361 to 586 s each on 16 vCPUs (AMD EPYC)."]}